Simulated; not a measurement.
{"step": "MeCpH* → (MeCp)* + H*", "abbreviations": {"MeCpH": "1-methylcyclopentadiene, C6H8", "MeCp": "methylcyclopentadienyl, C6H7"}, "face": "PtSi(011)", "about": "Part of a network of reactions for the thermal atomic layer deposition of PtSi on itself. The slab was cut from the crystal at rev-vdW-DF2's lattice (a = 5.657, b = 3.626, c = 5.967 Å), and is 8.2 Å thick, with its lowest 50% of atoms held and Si outermost. In rev-vdW-DF2 it had the lowest surface energy of 37 endings of 9 low-index faces that aren't polar, each in its smallest cell, at chemical potentials midway between those of the film's equilibria with its two neighbouring solids. In rev-vdW-DF2's tests of this slab with Cl, CO and an adatom, a finer k-mesh than the energies' moved an energy of adsorption by up to 0.02 eV (1.4%), and more held layers by 0.11 eV (9.7%), where the percentages are of those energies' mean size.", "method": "Plane-wave PAW DFT in our DFT code. rev-vdW-DF2 made the structures and vibrations, from starts that learned potentials proposed, and r²SCAN+rVV10, optB88-vdW and RPBE are single points on those structures. optB88-vdW is close kin to rev-vdW-DF2, so their agreement shows little, and RPBE has no dispersion, so it binds large fragments too weakly. A star marks what is adsorbed. Each fragment is alone in its cell on a clean face, where a film that grows is crowded and rough. Energies are electronic, with no zero-point energy unless they say so. The slab is Pt48Si48, with its lowest 48 atoms held, in a cell of 1.58 nm² by 25 Å, with a dipole correction. Its k-mesh is 2×2 shifted for structures and 2×2 shifted for energies, which are extrapolated from a Gaussian smearing of 0.2 eV. Each energy had a search for lower electronic states. rev-vdW-DF2's also tested for a magnet, and the other methods have spin only where it found one. Wavenumbers are with the slab held still, so by the reduced mass the stretch of a bond to one of its atoms is too low, by up to about half where that atom is much the lighter. Reactants and products are each at their lowest found, and apart, from runs that aren't among those timed here. Free molecules and solids were relaxed in rev-vdW-DF2 too, in cells and meshes of their own, and each method has one cutoff for them and the slab. Atoms count as bonded within 1.22 times the sum of their covalent radii plus 0.1 Å, and hollows of different stacking aren't told apart.", "search": "The learned potential PET-MAD began 18 scans and 40 guesses with the bonds half made, and refined the lowest, which it also tried at 24 other places. Another learned potential climbed from 32 copies of the lowest tops. DFT tried 4 of the lowest paths, and a lower one may exist. Moves between sites and conformers are taken to be faster than the step. One calculator jumped between all these structures, which is the likely cause of any warning on its trajectory's energy.", "known_errors": ["Against 15 barriers of small molecules on Ru, Rh, Ir and NiAl, derived from measurements (three are those of functionals that match molecular beams, one of them RPBE), the mean absolute error was 0.41 eV (46% of the mean size) in rev-vdW-DF2, 0.50 (55%) in r²SCAN+rVV10, 0.35 (39%) in optB88-vdW and 0.16 (18%) in RPBE. On average rev-vdW-DF2 put the 7 from the gas 0.56 eV (77%) too low, the 5 splittings on the surface 0.29 eV (31%) too low and the 3 recombinations 0.28 eV (22%) too high. In rev-vdW-DF2, 29 differences between them of over 0.2 eV (0.87 on average) were 58% off, and 86% had the right sign. So rev-vdW-DF2 missed our pass mark (0.2 eV and 25%, with differences under 50% off and 85% right in sign). RPBE met it. Trends between faces are barely tested. No measured case had a halogen, a precursor or a large ligand, or was on Mo or a silicide.", "A random 162 steps were searched again on PET-MAD alone, about three times as hard and from another seed. In rev-vdW-DF2 its top was over 0.1 eV lower (about 14% of a typical barrier) in 24, and that much higher in 11. Only 10 of the lower ones were converged saddles that lead to the products, and those were at most 0.5 eV lower.", "As a test of the program alone, VASP made r²SCAN+rVV10 single points on the same structures for 1099 steps of smaller fragments without spin. Its barriers differed from our DFT code's by a mean 0.004 eV (0.6% of their mean size), and by at most 0.03."], "outcome": "The top is a saddle that was converged on DFT's forces, with a negative curvature along its mode. DFT relaxations from its two sides gave the structures before and after it. Those could stop at 0.05 eV/Å, so either may be a shelf and no true minimum.", "top_above_the_reactants_eV": {"rev-vdW-DF2": 1.29, "r²SCAN+rVV10": 1.4, "optB88-vdW": 1.28, "RPBE": 1.07, "range": "0.33 eV, 26% of their mean size (0.12 eV without RPBE)"}, "top_above_the_free_molecule_eV": {"rev-vdW-DF2": -0.88, "r²SCAN+rVV10": -1.17, "optB88-vdW": -0.9, "RPBE": 0.06, "range": "1.23 eV, 163% of their mean size (0.29 eV without RPBE)", "signs": "differ, but only by RPBE's"}, "reaction_energy_eV": {"rev-vdW-DF2": 0.16, "r²SCAN+rVV10": 0.08, "optB88-vdW": 0.22, "RPBE": 0.09, "range": "0.14 eV, 102% of their mean size (0.14 eV without RPBE)", "signs": "agree"}, "rates": {"about": "By transition-state theory, at kT/h over the highest in free energy of the top and the two sides, with no tunnelling, diffusion or count of equivalent paths. Where two fragments meet, a constant is per site, and is to be multiplied by both coverages. The adsorbate's atoms vibrate harmonically on a rigid slab, with imaginary modes and those under 50 cm⁻¹ raised to that, which understates the entropy of what is loosely bound.", "°C": [200, 300, 400], "forward": {"rev-vdW-DF2_zero_point_change_to_the_top_eV": -0.19, "rev-vdW-DF2_prefactor_over_the_top_at_300_°C_per_s": "1.0e+14", "log10_rate_constant_per_s": {"rev-vdW-DF2": [2.2, 4.3, 5.9], "r²SCAN+rVV10": [1.1, 3.4, 5.1], "optB88-vdW": [2.3, 4.4, 6.0], "RPBE": [4.6, 6.3, 7.5], "range": [3.5, 2.9, 2.4], "range_without_RPBE": [1.2, 1.0, 0.9]}}, "backward": {"rev-vdW-DF2_zero_point_change_to_the_top_eV": -0.06, "rev-vdW-DF2_prefactor_over_the_top_at_300_°C_per_s": "6.0e+13", "log10_rate_constant_per_s": {"rev-vdW-DF2": [2.2, 4.3, 5.8], "r²SCAN+rVV10": [0.3, 2.7, 4.4], "optB88-vdW": [3.0, 4.9, 6.3], "RPBE": [3.9, 5.7, 6.9], "range": [3.6, 3.0, 2.5], "range_without_RPBE": [2.7, 2.2, 1.9]}}, "from_the_gas": {"about": "Of an ideal gas that is trapped at every collision, and then either leaves or takes this step, on 15 sites a nm².", "collisions_per_site_and_s_at_10_Pa": [9000.0, 8200.0, 7600.0], "log10_chance_per_collision": {"rev-vdW-DF2": [0.0, 0.0, 0.0], "r²SCAN+rVV10": [0.0, 0.0, 0.0], "optB88-vdW": [0.0, 0.0, 0.0], "RPBE": [-4.4, -4.3, -4.2], "range": [4.4, 4.3, 4.2], "range_without_RPBE": [0.0, 0.0, 0.0]}}}, "in_rev-vdW-DF2": {"apart": {"MeCpH*": "C to 1 Si (×2)", "(MeCp)*": "C to 1 Si (×2); C to 1 Pt", "H*": "H to 1 Si"}, "along_the_path": {"before": {"eV_against_the_top_on_the_structures_mesh": -0.36, "parting_C12–H14_Å": 1.11, "bonded": "C to 1 Si"}, "top": {"eV_against_the_top_on_the_structures_mesh": 0.0, "parting_C12–H14_Å": 1.48, "bonded": "C to 1 Si; H to 1 Si"}, "after": {"eV_against_the_top_on_the_structures_mesh": -0.84, "parting_C12–H14_Å": 2.9, "bonded": "C to 1 Si; H to 1 Si"}}, "at_the_top": {"bonds_to_the_slab_Å": {"C10–Si(s)": [1.96], "H14–Si(s)": [1.71]}, "own_bonds_Å": {"C1–C5": 1.49, "C5–C6": 1.42, "C6–C8": 1.37, "C8–C10": 1.48, "C5–C12": 1.42, "C10–C12": 1.51}, "bader_charge_e": -0.55, "bader_charges_e": {"C1": 0.02, "C5": 0.0, "C6": -0.02, "C8": -0.05, "C10": -0.56, "C12": -0.08}, "work_function_eV": {"clean": 5.07, "with_it": 4.46}, "largest_move_of_a_slab_atom_Å": 0.09, "wavenumbers_cm-1": "996i 38 64 83 108 139 177 292 326 361 563 611 631 735 764 815 887 914 924 947 969 983 992 1014 1072 1161 1186 1253 1301 1352 1371 1410 1423 1448 1490 2883 2955 2972 3033 3054 3105 3122", "structure_Å": "C1 0.00 0.00 3.51; H2 0.19 0.75 2.72; H3 0.97 -0.31 3.91; H4 -0.56 0.52 4.30; C5 -0.76 -1.14 2.94; C6 -0.24 -2.43 2.63; H7 0.79 -2.74 2.82; C8 -1.22 -3.21 2.07; H9 -1.11 -4.24 1.73; C10 -2.44 -2.40 1.87; H11 -3.37 -2.84 2.29; C12 -2.09 -1.05 2.46; H13 -2.86 -0.45 2.95; H14 -1.93 0.05 1.48; Si(s) -2.83 -2.39 -0.05; Si(s) -1.71 0.85 -0.02"}}, "notes": ["No barrier was sought between the gas and its adsorbed state."], "run_times": ["a search for a fragment's poses with the learned potential PET-MAD (110 atoms): 627 s on 16 vCPUs (AMD EPYC).", "a search for a step's saddles with the learned potential PET-MAD (110 atoms): 2,361 s on 16 vCPUs (Intel Xeon).", "rev-vdW-DF2 search for a saddle and its ends in our DFT code, with the learned potential PET-MAD choosing the steps, 2 runs (110 atoms): 756 to 2,585 s each on 16 vCPUs (AMD EPYC, Intel Xeon).", "rev-vdW-DF2 relaxation of a slab in our DFT code (96 atoms): 43 s on 16 vCPUs (AMD EPYC).", "rev-vdW-DF2 single point on a slab in our DFT code, with a search for lower electronic states, 3 runs (96 to 110 atoms): 25 to 488 s each on 16 vCPUs (AMD EPYC, Intel Xeon).", "r²SCAN+rVV10 single point on a slab in our DFT code, with a search for lower electronic states, 2 runs (96 to 110 atoms): 137 to 205 s each on 16 vCPUs (AMD EPYC).", "optB88-vdW single point on a slab in our DFT code, with a search for lower electronic states, 2 runs (96 to 110 atoms): 42 to 45 s each on 16 vCPUs (AMD EPYC).", "RPBE single point on a slab in our DFT code, with a search for lower electronic states, 2 runs (96 to 110 atoms): 25 to 27 s each on 16 vCPUs (AMD EPYC).", "searches for saddles and their ends with a learned potential, and not DFT (110 atoms): 17 s on one shared H100.", "rev-vdW-DF2 force constants of an adsorbate by finite differences in our DFT code, 3 runs (110 atoms): 696 to 1,106 s each on 16 vCPUs (AMD EPYC, Intel Xeon)."]}